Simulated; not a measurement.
{"formula": "Tl2TcI2Br4", "space_group": "C2/m", "property": "band gap", "method": {"name": "HSE06, without phonons or spin–orbit coupling", "program": "dft", "known_error": "In our one test on a magnet of a 4d or 5d metal HSE06's gap was about 2 eV wider than the measured one, and in 44 magnetic insulators of 3d metals it missed by 0.7 eV on average."}, "notes": ["Whether the gap is direct is judged in the zone of the magnetic cell, which is twice as large as the crystal's primitive cell and folds its bands.", "Spin–orbit coupling, which is left out, may change this gap.", "The remaining notes are on the crystal's structure and ground state.", "The crystal's structure is within 0.1 Å of space group I4/m.", "r²SCAN+rVV10 can choose the wrong magnetic order, or give one to a crystal that really has none."], "structure": {"cell": {"a": 10.178, "b": 11.17, "c": 7.188, "beta": 135.09}, "sites": [["Tl", "4h", 0, 0.2496, 0.5], ["Tc", "2a", 0, 0, 0], ["I", "4g", 0, 0.2452, 0], ["Br", "4i", 0.1898, 0, 0.4838], ["Br", "4i", 0.2935, 0, 0.1046]], "relaxed_in": "r²SCAN+rVV10", "starting_structure": "a calculated one from the Alexandria database"}, "values": {"band_gap_eV": 2.0, "gap_type": "indirect", "least_direct_gap_eV": 2.12, "band_gap_with_spin_orbit_eV": null}, "ground_state": {"method": "r²SCAN+rVV10", "program": "dft", "energy_above_hull_meV_per_atom": 0, "band_gap_eV": 1.38, "band_gap_with_spin_orbit_eV": 1.29, "magnetic_order": "antiferromagnetic"}, "notes_on_the_results": {"notes": ["HSE06 with spin–orbit coupling isn't set up here for magnets. The change that the coupling makes in r²SCAN+rVV10 would leave a gap of 1.91 eV, but what it does to this partly filled shell there needn't hold in HSE06."]}, "run_times": {"this_property": ["HSE06 single point with band energies (18 atoms, 12 k-points, bands at 8 k-points, spin-polarised): 2.3 min on 16 vCPUs (Intel Xeon)."]}}